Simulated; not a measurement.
{"step": "cyclo[C(CHCH3)CHCHCHCHCH]* → cyclo[C(CHCH2)CHCHCHCHCH]* + H*", "face": "Mo(321)", "about": "Part of a network of reactions for the thermal atomic layer deposition of Mo on itself. The slab was cut from the crystal at rev-vdW-DF2's lattice (a = 3.149 Å), and is 8.2 Å thick, with its lowest 45% of atoms held. It has narrow (110) terraces, between close-packed steps. In rev-vdW-DF2's tests of this slab with Cl, CO and an adatom, a finer k-mesh than the energies' moved an energy of adsorption by up to 0.02 eV (0.9%), a wider cell (where the site was the same) by 0.010 eV (0.5%), and more held layers by 0.007 eV (0.4%), where the percentages are of those energies' mean size.", "method": "Plane-wave PAW DFT in our DFT code. rev-vdW-DF2 made the structures and vibrations, from starts that learned potentials proposed, and r²SCAN+rVV10, optB88-vdW and RPBE are single points on those structures. optB88-vdW is close kin to rev-vdW-DF2, so their agreement shows little, and RPBE has no dispersion, so it binds large fragments too weakly. A star marks what is adsorbed. Each fragment is alone in its cell on a clean face, where a film that grows is crowded and rough. Energies are electronic, with no zero-point energy unless they say so. The slab is Mo66, with its lowest 30 atoms held, in a cell of 1.11 nm² by 25 Å, with a dipole correction. Its k-mesh is 2×2 shifted for structures and 3×3 for energies, which are extrapolated from a Gaussian smearing of 0.2 eV. Each energy had a search for lower electronic states. rev-vdW-DF2's also tested for a magnet, and the other methods have spin only where it found one. Wavenumbers are with the slab held still, so by the reduced mass the stretch of a bond to one of its atoms is too low, by up to about half where that atom is much the lighter. Reactants and products are each at their lowest found, and apart, from runs that aren't among those timed here. Atoms count as bonded within 1.22 times the sum of their covalent radii plus 0.1 Å, and hollows of different stacking aren't told apart.", "search": "The learned potential PET-MAD began 18 scans and 40 guesses with the bonds half made, and refined the lowest, which it also tried at 24 other places. Another learned potential climbed from 32 copies of the lowest tops. DFT tried 2 of the lowest paths, and a lower one may exist. Moves between sites and conformers are taken to be faster than the step. One calculator jumped between all these structures, which is the likely cause of any warning on its trajectory's energy.", "known_errors": ["Against 15 barriers of small molecules on Ru, Rh, Ir and NiAl, derived from measurements (three are those of functionals that match molecular beams, one of them RPBE), the mean absolute error was 0.41 eV (46% of the mean size) in rev-vdW-DF2, 0.50 (55%) in r²SCAN+rVV10, 0.35 (39%) in optB88-vdW and 0.16 (18%) in RPBE. On average rev-vdW-DF2 put the 7 from the gas 0.56 eV (77%) too low, the 5 splittings on the surface 0.29 eV (31%) too low and the 3 recombinations 0.28 eV (22%) too high. In rev-vdW-DF2, 29 differences between them of over 0.2 eV (0.87 on average) were 58% off, and 86% had the right sign. So rev-vdW-DF2 missed our pass mark (0.2 eV and 25%, with differences under 50% off and 85% right in sign). RPBE met it. Trends between faces are barely tested. No measured case had a halogen, a precursor or a large ligand, or was on Mo or a silicide.", "A random 162 steps were searched again on PET-MAD alone, about three times as hard and from another seed. In rev-vdW-DF2 its top was over 0.1 eV lower (about 14% of a typical barrier) in 24, and that much higher in 11. Only 10 of the lower ones were converged saddles that lead to the products, and those were at most 0.5 eV lower.", "As a test of the program alone, VASP made r²SCAN+rVV10 single points on the same structures for 1099 steps of smaller fragments without spin. Its barriers differed from our DFT code's by a mean 0.004 eV (0.6% of their mean size), and by at most 0.03."], "outcome": "The top is a saddle that was converged on DFT's forces, with a negative curvature along its mode. DFT relaxations from its two sides gave the structures before and after it. Those could stop at 0.05 eV/Å, so either may be a shelf and no true minimum.", "top_above_the_reactants_eV": {"rev-vdW-DF2": 0.36, "r²SCAN+rVV10": 0.34, "optB88-vdW": 0.42, "RPBE": 0.41, "range": "0.08 eV, 21% of their mean size (0.08 eV without RPBE)"}, "reaction_energy_eV": {"rev-vdW-DF2": -0.49, "r²SCAN+rVV10": -0.61, "optB88-vdW": -0.43, "RPBE": -0.31, "range": "0.30 eV, 65% of their mean size (0.18 eV without RPBE)", "signs": "agree"}, "rates": {"about": "By transition-state theory, at kT/h over the highest in free energy of the top and the two sides, with no tunnelling, diffusion or count of equivalent paths. Where two fragments meet, a constant is per site, and is to be multiplied by both coverages. The adsorbate's atoms vibrate harmonically on a rigid slab, with imaginary modes and those under 50 cm⁻¹ raised to that, which understates the entropy of what is loosely bound.", "°C": [200, 300, 400], "forward": {"rev-vdW-DF2_zero_point_change_to_the_top_eV": -0.13, "rev-vdW-DF2_prefactor_over_the_top_at_300_°C_per_s": "3.2e+12", "log10_rate_constant_per_s": {"rev-vdW-DF2": [10.1, 10.5, 10.9], "r²SCAN+rVV10": [10.3, 10.7, 11.0], "optB88-vdW": [9.4, 10.0, 10.4], "RPBE": [9.5, 10.1, 10.5], "range": [0.9, 0.7, 0.6], "range_without_RPBE": [0.9, 0.7, 0.6]}}, "backward": {"rev-vdW-DF2_zero_point_change_to_the_top_eV": 0.02, "rev-vdW-DF2_prefactor_over_the_top_at_300_°C_per_s": "2.2e+13", "log10_rate_constant_per_s": {"rev-vdW-DF2": [4.0, 5.7, 6.9], "r²SCAN+rVV10": [3.0, 4.9, 6.2], "optB88-vdW": [4.0, 5.7, 6.9], "RPBE": [5.4, 6.8, 7.8], "range": [2.4, 1.9, 1.6], "range_without_RPBE": [1.0, 0.8, 0.7]}}}, "in_rev-vdW-DF2": {"apart": {"cyclo[C(CHCH3)CHCHCHCHCH]*": "C to 2 Mo (×3); C to 1 Mo (×4)", "cyclo[C(CHCH2)CHCHCHCHCH]*": "C to 2 Mo (×4); C to 1 Mo (×4)", "H*": "H to 2 Mo"}, "along_the_path": {"before": {"eV_against_the_top_on_the_structures_mesh": -0.22, "parting_C1–H2_Å": 1.16, "bonded": "C to 1 Mo (×5); H to 1 Mo; C to 2 Mo (×3)"}, "top": {"eV_against_the_top_on_the_structures_mesh": 0.0, "parting_C1–H2_Å": 1.48, "bonded": "C to 1 Mo (×5); H to 1 Mo; C to 2 Mo (×2); C to 3 Mo"}, "after": {"eV_against_the_top_on_the_structures_mesh": -0.62, "parting_C1–H2_Å": 2.51, "bonded": "C to 1 Mo (×4); H to 3 Mo; C to 2 Mo (×4)"}}, "at_the_top": {"bonds_to_the_slab_Å": {"C1–Mo(s)": [2.35], "H2–Mo(s)": [1.82], "C5–Mo(s)": [2.4, 2.46], "C7–Mo(s)": [2.17], "C8–Mo(s)": [2.55], "C10–Mo(s)": [2.27], "C12–Mo(s)": [2.62, 2.66, 2.67], "C14–Mo(s)": [2.21], "C16–Mo(s)": [2.48, 2.56]}, "own_bonds_Å": {"C1–C5": 1.48, "C5–C7": 1.47, "C7–C8": 1.45, "C8–C10": 1.43, "C10–C12": 1.45, "C12–C14": 1.45, "C7–C16": 1.46, "C14–C16": 1.45}, "bader_charge_e": -1.32, "bader_charges_e": {"C1": -0.15, "C5": -0.24, "C7": -0.14, "C8": -0.16, "C10": -0.16, "C12": -0.21, "C14": -0.19, "C16": -0.19}, "work_function_eV": {"clean": 4.45, "with_it": 3.79}, "d_band_centre_of_the_bonded_atoms_when_clean_eV": -0.17, "largest_move_of_a_slab_atom_Å": 0.15, "wavenumbers_cm-1": "993i 91 99 152 208 214 245 274 305 331 398 475 496 521 536 557 631 663 672 708 811 818 835 854 877 905 942 976 1034 1068 1083 1084 1119 1182 1234 1284 1318 1354 1358 1380 1405 1414 1695 2906 2972 2988 3011 3049 3054 3055 3062", "structure_Å": "C1 0.00 0.00 2.46; H2 -0.80 0.89 1.59; H3 -0.79 -0.71 2.72; H4 0.06 0.80 3.21; C5 1.31 -0.58 2.12; H6 2.16 0.04 2.44; C7 1.62 -2.02 2.09; C8 0.65 -3.01 1.67; H9 -0.42 -2.76 1.77; C10 1.00 -4.38 1.53; H11 0.23 -5.16 1.62; C12 2.40 -4.76 1.55; H13 2.61 -5.84 1.66; C14 3.38 -3.84 2.11; H15 4.20 -4.23 2.73; C16 3.01 -2.44 2.19; H17 3.70 -1.76 2.69; Mo(s) 0.18 0.35 0.15; Mo(s) 2.18 -1.46 0.06; Mo(s) 1.20 -3.88 -0.67; Mo(s) 3.18 -5.80 -0.72; Mo(s) 4.13 -3.37 0.08"}}, "run_times": ["a search for a fragment's poses with the learned potential PET-MAD (83 atoms): 437 s on 16 vCPUs (AMD EPYC).", "a search for a step's saddles with the learned potential PET-MAD (83 atoms): 508 s on 16 vCPUs (AMD EPYC).", "rev-vdW-DF2 search for a saddle and its ends in our DFT code, with the learned potential PET-MAD choosing the steps (83 atoms): 649 s on 16 vCPUs (AMD EPYC).", "rev-vdW-DF2 relaxation of a slab in our DFT code (66 atoms): 29 s on 16 vCPUs (AMD EPYC).", "rev-vdW-DF2 single point on a slab in our DFT code, with a search for lower electronic states, 3 runs (66 to 83 atoms): 16 to 868 s each on 16 vCPUs (AMD EPYC, Intel Xeon).", "r²SCAN+rVV10 single point on a slab in our DFT code, with a search for lower electronic states, 2 runs (66 to 83 atoms): 117 to 535 s each on 16 vCPUs (AMD EPYC, Intel Xeon).", "optB88-vdW single point on a slab in our DFT code, with a search for lower electronic states, 2 runs (66 to 83 atoms): 36 to 63 s each on 16 vCPUs (AMD EPYC).", "RPBE single point on a slab in our DFT code, with a search for lower electronic states, 2 runs (66 to 83 atoms): 34 to 52 s each on 16 vCPUs (AMD EPYC).", "searches for saddles and their ends with a learned potential, and not DFT (83 atoms): 21 s on one shared H100.", "rev-vdW-DF2 force constants of an adsorbate by finite differences in our DFT code, 3 runs (83 atoms): 630 to 1,912 s each on 16 vCPUs (AMD EPYC, Intel Xeon)."]}